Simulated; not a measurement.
{"fragment": "RhH(PF3)", "formula": "RhPHF3", "face": "Rh(111)", "about": "Part of a network of reactions for the thermal atomic layer deposition of Rh on itself. The slab was cut from the crystal at rev-vdW-DF2's lattice (a = 3.811 Å), and is 6.6 Å thick, with its lowest 50% of atoms held. In rev-vdW-DF2's tests of this slab with Cl, CO and an adatom, a finer k-mesh than the energies' moved an energy of adsorption by up to 0.01 eV (0.6%), a wider cell (where the site was the same) by 0.04 eV (2.1%), and more held layers by 0.06 eV (3.0%), where the percentages are of those energies' mean size. The clean slab has no moment in rev-vdW-DF2, but r²SCAN+rVV10 has a magnetic state that is 3 meV an atom lower, which isn't used.", "method": "Plane-wave PAW DFT. rev-vdW-DF2 made the structures and vibrations, from starts that learned potentials proposed, and r²SCAN+rVV10, optB88-vdW and RPBE are single points on those structures. optB88-vdW is close kin to rev-vdW-DF2, so their agreement shows little, and RPBE has no dispersion, so it binds large fragments too weakly. A star marks what is adsorbed. Each fragment is alone in its cell on a clean face, where a film that grows is crowded and rough. Energies are electronic, with no zero-point energy unless they say so. The slab is Rh64, with its lowest 32 atoms held, in a cell of 1.01 nm² by 25 Å, with a dipole correction. Its k-mesh is 2×2 shifted for structures and 3×3 shifted for energies, which are extrapolated from a Gaussian smearing of 0.2 eV. Each energy had a search for lower electronic states. rev-vdW-DF2's also tested for a magnet, and the other methods have spin only where it found one. Free molecules and solids were relaxed in rev-vdW-DF2 too, in cells and meshes of their own, and each method has one cutoff for them and the slab. Atoms count as bonded within 1.22 times the sum of their covalent radii plus 0.1 Å, and hollows of different stacking aren't told apart. Wavenumbers are with the slab held still, so by the reduced mass the stretch of a bond to one of its atoms is too low, by up to about half where that atom is much the lighter.", "search": "The learned potential PET-MAD relaxed 112 starts, which were made by docking it at random sites. It then tried 96 changes to the lowest. Another learned potential relaxed 144 more starts. DFT relaxed 5 of the proposed structures.", "known_errors": ["Against 9 binding energies of H, O and small molecules on Ru, Rh and Ir, derived from measurements, the mean absolute error was 0.33 eV (29% of the mean size) in rev-vdW-DF2, 0.49 (43%) in r²SCAN+rVV10, 0.33 (29%) in optB88-vdW and 0.29 (25%) in RPBE. In rev-vdW-DF2, all of them were too strong. RPBE's error is mostly that of NH₃ and two alkanes, which it binds too weakly or not at all. In rev-vdW-DF2, 7 differences between them of over 0.2 eV (0.61 on average) were 25% off, and 100% had the right sign. So rev-vdW-DF2 missed our pass mark (0.2 eV and 25%, with differences under 50% off and 85% right in sign). Trends between faces are barely tested. No measured case had a halogen, a precursor or a large ligand, or was on Mo or a compound.", "In all 26 whole reactions that were checked against tabulated enthalpies (of metal halides, carbonyls and RuO₄), all four methods put the way from the gaseous precursor to the film too far uphill, by a mean 1.6 to 1.9 eV a molecule (47% to 57% of the mean size). Their spread doesn't show this error, and how it's shared among the steps is unknown.", "A random 75 early fragments were searched again, about three times as hard and from another seed. In rev-vdW-DF2 that found a state over 0.1 eV lower (3% of a mean formation energy) in 6 of them, by at most 0.8 eV. The larger ones among them had had about 50 to 65 starts on PET-MAD, where later ones have 112."], "first_starts_that_became_something_else_on_PET-MAD": {"Rh(PF3)* + H*": 26, "RhH(PF2)F*": 10, "RhH(PF2)* + F*": 5, "RhH* + PF3*": 2, "others": 1}, "formation_energy_eV": {"reaction": "Rh(solid) + 3 HF(g) + PH3(g) → RhH(PF3)* + 2.5 H2(g)", "rev-vdW-DF2": -2.29, "r²SCAN+rVV10": -2.87, "optB88-vdW": -2.47, "RPBE": -1.26, "range": "1.61 eV, 72% of their mean size (0.58 eV without RPBE)", "signs": "agree"}, "in_rev-vdW-DF2": {"bonded": "Rh to 3 Rh; P to 1 Rh; H to 1 Rh", "bonds_to_the_slab_Å": {"Rh1–Rh(s)": [2.52, 2.52, 2.61], "P3–Rh(s)": [2.12], "H6–Rh(s)": [1.78]}, "own_bonds_Å": {"F2–P3": 1.58, "Rh1–F4": 2.34, "P3–F4": 1.65, "P3–F5": 1.58, "Rh1–H6": 1.66}, "bader_charge_e": 0.05, "bader_charges_e": {"Rh1": 0.19, "F2": -0.8, "P3": 2.36, "F4": -0.79, "F5": -0.8, "H6": -0.11}, "work_function_eV": {"clean": 5.43, "with_it": 5.13}, "d_band_centre_of_the_bonded_atoms_when_clean_eV": -1.77, "largest_move_of_a_slab_atom_Å": 0.19, "wavenumbers_cm-1": "23 46 64 88 124 179 180 196 222 305 335 351 495 637 815 820 1103 1496", "poses_and_their_eV_above_it_on_the_structures_mesh": [["Rh to 3 Rh; P to 1 Rh; H to 1 Rh", 0.0], ["Rh to 3 Rh; P to 3 Rh; H to 1 Rh", 0.15], ["Rh to 3 Rh; H to 2 Rh", 0.22], ["Rh to 3 Rh; H to 1 Rh", 0.22]], "structure_Å": "Rh1 0.00 0.00 2.05; F2 -1.23 4.02 3.05; P3 -0.02 3.35 2.29; F4 0.02 2.01 3.24; F5 1.14 4.10 3.06; H6 -0.01 -1.64 1.82; Rh(s) 1.37 0.67 0.04; Rh(s) 0.00 -1.67 0.04; Rh(s) -1.37 0.68 0.05; Rh(s) 0.00 3.04 0.19"}, "notes_on_the_results": {"doubts": ["It has a ligand that touches its Rh only by another atom than the usual P, which is 3.36 Å away."]}, "run_times": ["a search for a fragment's poses with the learned potential PET-MAD (70 atoms): 578 s on 16 vCPUs (AMD EPYC).", "relaxations with a learned potential, and not DFT (70 atoms): 33 s on one shared H100.", "rev-vdW-DF2 relaxation of a slab, 6 runs (64 to 70 atoms): 27 to 293 s each on 16 vCPUs (AMD EPYC).", "rev-vdW-DF2 single point on a slab, with a search for lower electronic states, 3 runs (64 to 70 atoms): 18 to 367 s each on 16 vCPUs (AMD EPYC).", "r²SCAN+rVV10 single point on a slab, with a search for lower electronic states, 2 runs (64 to 70 atoms): 101 to 225 s each on 16 vCPUs (AMD EPYC).", "optB88-vdW single point on a slab, with a search for lower electronic states, 2 runs (64 to 70 atoms): 40 to 66 s each on 16 vCPUs (AMD EPYC).", "RPBE single point on a slab, with a search for lower electronic states, 2 runs (64 to 70 atoms): 29 to 60 s each on 16 vCPUs (AMD EPYC).", "rev-vdW-DF2 force constants of an adsorbate by finite differences in the DFT code (70 atoms): 1,008 s on 16 vCPUs (AMD EPYC)."]}